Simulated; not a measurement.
{"formula": "C8H16HgMnN12S8", "space_group": "I-4", "property": "orbital make-up of the electronic states", "method": {"name": "r²SCAN+rVV10, with Löwdin's projections of the states", "program": "our DFT code", "known_error": "In our tests on 61 crystals, our DFT code and VASP agreed within 0.05 eV on a centre and 1 point on a share nine times in ten, but another choice of orbitals often changes a share by 10 to 60% of itself, and typically moves a centre by 0.1 eV, or by 0.3 for an early metal's d and 0.7 for a metal's p."}, "notes": ["Our DFT code projects the states on free atoms' orbitals, made orthogonal by Löwdin's method, and our own script averages over energy, so counts and shares are approximate.", "A shell's centre is the mean energy of the middle 80% of its filled states, over all its element's atoms, and its marks are the means around their 10% and 90% points. Its count includes its share of the bonds, so a formally empty shell has one too.", "Energies are from the valence-band top, and states are counted down to −12 eV, or −17 for Hg 5d. A shell may have gaps between its marks, so its centre is a mean and needn't be a level. Weight in a distant band can pull a mark far out, and the centre too.", "The shares of the highest filled and the lowest empty state are means over any states that are degenerate with them. Those within 0.3 eV can differ, since a flatter band nearby can outweigh that state.", "These states are calculated without spin–orbit coupling, which would split Hg 5d.", "The remaining notes are on the crystal's structure and ground state.", "Without a U, the gap in r²SCAN+rVV10 of a compound with moments on an open d shell can be several times too narrow.", "r²SCAN+rVV10 can choose the wrong magnetic order, or give one to a crystal that really has none."], "caution": "Some of these results are doubtful; see the notes after them.", "values": {"filled_shells": {"Hg 5d": {"electrons_per_atom": 10.0, "centre_eV": -6.1, "lower_mark_eV": -6.5, "upper_mark_eV": -4.4}, "Mn 3d": {"electrons_per_atom": 5.2, "centre_eV": -1.72, "lower_mark_eV": -5.6, "upper_mark_eV": -0.2}, "C 2p": {"electrons_per_atom": 2.0, "centre_eV": -5.25, "lower_mark_eV": -8.8, "upper_mark_eV": -3.9}, "N 2p": {"electrons_per_atom": 4.0, "centre_eV": -5.53, "lower_mark_eV": -9.8, "upper_mark_eV": -1.3}, "H 1s": {"electrons_per_atom": 0.5, "centre_eV": -8.55, "lower_mark_eV": -11.0, "upper_mark_eV": -5.6}, "S 3p": {"electrons_per_atom": 4.4, "centre_eV": -2.21, "lower_mark_eV": -6.0, "upper_mark_eV": -0.6}}, "shares_within_0.3_eV_of_the_valence_band_top_percent": {"Mn 3d": 52, "S 3p": 23, "N 2p": 14, "C 2p": 3, "the rest": 9}, "shares_within_0.3_eV_of_the_conduction_band_bottom_percent": {"S 3p": 26, "C 2p": 12, "N 2p": 11, "Mn 3d": 1, "H 1s": 1, "the rest": 48}, "shares_of_the_highest_filled_state_percent": {"Mn 3d": 52, "S 3p": 21, "N 2p": 15, "C 2p": 3, "the rest": 9}, "shares_of_the_lowest_empty_state_percent": {"S 3p": 26, "C 2p": 13, "N 2p": 13, "H 1s": 1, "the rest": 48}, "other_spins_edge_below_the_valence_band_top_eV": 0.45, "other_spins_edge_above_the_conduction_band_bottom_eV": 0.01, "top_and_bottom_have_opposite_spins": true}, "structure": {"cell": {"a": 17.358, "c": 3.995}, "sites": [["Hg", "2a", 0, 0, 0], ["Mn", "2c", 0, 0.5, 0.25], ["C", "8g", 0.0468, 0.1974, 0.1947], ["C", "8g", 0.0992, 0.6289, 0.8678], ["N", "8g", 0.0275, 0.27, 0.2544], ["N", "8g", 0.0647, 0.5791, 1.0011], ["N", "8g", 0.1125, 0.1822, 0.041], ["H", "8g", 0.0237, 0.7179, 0.3643], ["H", "8g", 0.0626, 0.3142, 0.1908], ["H", "8g", 0.1279, 0.1272, -0.0133], ["H", "8g", 0.1456, 0.2261, -0.0472], ["S", "8g", 0.0148, 0.8732, 0.3417], ["S", "8g", 0.1458, 0.6983, 0.6894]], "relaxed_in": "r²SCAN+rVV10", "starting_structure": "a measured one from the Crystallography Open Database"}, "ground_state": {"method": "r²SCAN+rVV10", "program": "our DFT code", "energy_above_hull_meV_per_atom": 87, "magnetic_order": "ferromagnetic", "kind_of_order_is_decided_in_this_method": false}, "notes_on_the_results": {"notes": ["What a shell has below the lowest energy that is counted, as in the 2s bands of N, O and F, is left out, so its count can be short. That limit may run through a band here, so the marks and centres of H 1s may depend on it.", "The rest of the states lies in shells that aren't named, such as most elements' outer s, or in no orbital, as between the atoms. At the conduction-band bottom it is so large that the named shells are a poor description. Most metals' empty p shells aren't projected on, so their neighbours' counts and shares take in part of that weight.", "The remaining notes are on the crystal's structure and ground state.", "Its volume ends 5% smaller than in the measured structure from which it began. The calculation leaves out thermal and zero-point expansion.", "The magnetic order is undecided, since the lowest states are too close to rank with confidence."]}, "run_times": {"this_property": ["Our DFT code, r²SCAN+rVV10 single point with density of states (46 atoms, 7×7×7 k-mesh, 14×14×14 k-mesh for the density of states, spin-polarised): 35 min on 16 vCPUs (Intel Xeon)."]}}